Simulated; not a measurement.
{"formula": "Zn2CoF6", "space_group": "R3", "property": "electric field gradients and quadrupole couplings", "method": {"name": "r²SCAN+U (U = 2.3 eV on Co)", "program": "dft", "known_error": "In our tests on 74 crystals, none a known magnet or with a U, 83 quadrupole couplings lay typically 10% from the measured ones, but small ones can be far off, and in four salts with nearly degenerate d orbitals Fe's Mössbauer splittings were mostly 1.6 to 3 times too large."}, "notes": ["The gradients are for atoms at rest. Vzz is the tensor's principal value of largest size. A coupling is the size of eQVzz/h, for the isotope's tabulated quadrupole moment Q (Stone, IAEA, INDC(NDS)-0833, 2021). A site's number counts its element's sites in the structure's order.", "The gradients are those of the magnetic state, whose order, uneven filling of the orbitals or slight distortion can give a site a gradient or an asymmetry that the structure's symmetry forbids. Where it makes a site's atoms differ, the largest is given. An NQR line leaves out the hyperfine field of that order, which would split it.", "The remaining notes are on the crystal's structure and ground state.", "In our tests on five chlorides and bromides, the gap in r²SCAN with a U was up to 1.5 eV too narrow. We have tested no fluoride, whose gap may be several eV too narrow.", "r²SCAN+U can choose the wrong magnetic order, or give one to a crystal that really has none."], "caution": "Some of these results are doubtful; see the notes after them.", "values": {"sites": {"Zn1": {"Vzz_1e21_V_per_m2": -0.54, "asymmetry": 0.0, "isotope": "67Zn", "quadrupole_coupling_size_MHz": 1.6, "highest_NQR_line_MHz": 0.481}, "Zn2": {"Vzz_1e21_V_per_m2": 1.75, "asymmetry": 0.0, "isotope": "67Zn", "quadrupole_coupling_size_MHz": 5.15, "highest_NQR_line_MHz": 1.54}, "Co": {"Vzz_1e21_V_per_m2": 9.37, "asymmetry": 0.0, "Vzz_axis": "along c", "isotope": "59Co", "quadrupole_coupling_size_MHz": 95.2, "highest_NQR_line_MHz": 20.4}, "F1": {"Vzz_1e21_V_per_m2": -8.53, "asymmetry": 0.49}, "F2": {"Vzz_1e21_V_per_m2": -7.06, "asymmetry": 0.93}}}, "structure": {"cell": {"a": 5.242, "c": 14.018}, "sites": [["Zn", "3a", 0, 0, 0], ["Zn", "3a", 0, 0, 0.2005], ["Co", "3a", 0, 0, 0.5038], ["F", "9b", 0.0005, 0.3474, 0.258], ["F", "9b", 0.0256, 0.6291, 0.7664]], "relaxed_in": "r²SCAN+U (U = 2.3 eV on Co)", "starting_structure": "a calculated one from the Alexandria database"}, "ground_state": {"method": "r²SCAN+U", "program": "dft", "energy_above_hull_meV_per_atom": 72, "magnetic_order": "antiferromagnetic", "kind_of_order_is_decided_in_this_method": false}, "notes_on_the_results": {"notes": ["By Löwdin's projections, Co's d orbitals hold 7.18 electrons, and dxy + dx²−y² − (dxz + dyz)/2 − dz² is +0.31, with z along the axis of Vzz. These counts move charge from anions to cations, so they compare only between sites with like neighbours, and to about 0.03 electron. A positive imbalance makes Vzz more positive, but uneven p orbitals, which aren't counted, often outweigh it.", "Where the asymmetry is near 1, Vzz's sign and axis say little.", "The remaining notes are on the crystal's structure and ground state.", "The magnetic order is undecided, since the lowest states are too close to rank with confidence.", "The gap depends on the order: in r²SCAN+U and on the same k-points, another state, with a net moment of 3.0 μB per formula unit, has a gap that is 0.08 eV narrower.", "The electrons with a U may settle in several states, and this is the lowest that a search found in this cell."]}, "run_times": {"this_property": ["r²SCAN+U single point with electric field gradients (18 atoms, 216 k-points, spin-polarised): 2.6 min on 16 vCPUs (AMD EPYC).", "r²SCAN+U single point (18 atoms, 216 k-points, spin-polarised): 1.9 min on 16 vCPUs (AMD EPYC).", "Together these used 73 vCPU-minutes."]}}